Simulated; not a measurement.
{"material": "BaSnO₃/La₀.₅Bi₀.₅Al₀.₂₅Sc₀.₇₅O₃ on NdScO₃(001)", "family": "junctions of perovskite oxides", "design": {"substrate": "NdScO3", "face": "001", "first": "BaSnO3", "second": "La0.5Bi0.5Al0.25Sc0.75O3"}, "junction": "BaSnO₃/La₀.₅Bi₀.₅Al₀.₂₅Sc₀.₇₅O₃ on NdScO₃(001)", "structure": "perovskite", "substrate": "NdScO₃", "face": "(001)", "method": {"program": "dft", "version": "0.2.0 for most permittivities and relaxations of superlattices", "settings": "PAW at 520 eV. Each layer is relaxed in r²SCAN as a strained bulk crystal. Its band edges are those of a dielectric-dependent hybrid, which is PBE0 with its share of exact exchange set once to the inverse of the layer's electronic permittivity in r²SCAN. r²SCAN adds the shifts from a finer k-mesh and from spin–orbit coupling. The potentials at the atoms of an r²SCAN superlattice line up the two layers, whose middles are held while the interfaces relax, and the barriers are the mean of its two interfaces'."}, "check_against_measurements": {"summary": "The barrier for holes was compared with five measured junctions (Schafranek et al., 2011; Treske et al., 2015; Baniecki et al., 2017; Kim et al., 2019; Hoffmann et al., 2026), which are too few for a verdict. Two of the five are photoemission values that their authors think 0.3 and 0.4 eV too small, and two more junctions were left out since laboratories disagree. Its mean error was 0.58 eV in a value, more than the measured values' mean size of 0.34 eV, and 0.43 eV in a change between two junctions, which beats predicting no change (0.73 eV) only through one of the five. Two barriers calculated as 1.1 eV were measured as 0.16 and 0.30 eV, and one calculated as −0.54 eV as 0.15 eV. HSE06, which hadn't been chosen beforehand, did better on the same five, with 0.37 eV in a value and 0.16 eV in a change. The barrier for electrons did worse than predicting no change, with a mean error of 1.2 eV on six junctions, whose values were derived from valence offsets and gaps, or from tunnelling fits that their authors call underestimates (Kim et al., 2017 and 2019; Cho et al., 2021). Alloys and the gaps are unchecked.", "properties": {"barrier for holes": {"bar": "missed, with too few cases, an error in a change of 0.43 eV, against a bar of 0.35 and 0.73 for predicting no change, and an error in a value of 0.58 eV, against a bar of 0.17", "least_change_taken_as_resolved": "0.75 eV"}}, "failed": {"barrier for electrons": "an error in a change of 0.83 eV, against a bar of 0.13 and 0.27 for predicting no change"}}, "warnings": "An alloy is one small ordered cell, the interfaces are undoped, and the atoms don't vibrate. Whether a layer could be grown, or would relax its strain, separate or take another structure, is untested. Each bulk layer keeps a centre of inversion, so a ferroelectric is calculated unpolarised. The superlattice's free planes can polarise. In five junctions with a titanate, barring their moves in the plane changed the r²SCAN line-up by up to 0.05 eV. Relaxed in the DFT code's r²SCAN, eleven alloys' lattice constants lay from 0.1% below to 0.8% above the interpolated ones, so an alloy's strains can be out by that much. Two B cations in equal amounts are in rock-salt order, whose gap may be far from a random alloy's. The layers share an AO plane at one interface and a BO₂ plane at the other, and the barriers are the mean of the two. Those planes leave no charge even where the cations' valences differ, so any electron gas is left out.", "definitions": "The barrier for electrons is the second layer's conduction edge less the first's, and that for holes is the first's valence edge less the second's. Of the four methods, the last is the result, and the only one that the check against measurements speaks of. The substrate only sets the lattice in the plane. Strain is positive under tension, against a lattice that in an alloy is interpolated linearly between calculated ones.", "barriers_from_the_first_layer_into_the_second_eV": {"r²SCAN": {"electrons": 2.212, "holes": -0.678}, "HSE06": {"electrons": 2.318, "holes": -1.029}, "dielectric-dependent hybrid": {"electrons": 2.219, "holes": -1.211}, "that hybrid with spin–orbit coupling": {"electrons": 1.724, "holes": -1.207}}, "calculated_alignment": "staggered (type II)", "layers": [{"material": "BaSnO₃", "is_an_ordered_model_of_an_alloy": false, "strains_along_the_cell_vectors_in_the_plane_percent": [-2.72, -2.72], "principal_strains_in_the_plane_percent": [-2.72, -2.72], "strain_along_the_growth_percent": 2.09, "mean_bonds_A": {"Sn–O": 2.046}, "mean_B_O_B_angles_degrees": {"in the plane": 171.5, "across the plane": 179.9}, "electronic_permittivity_r2scan": 4.25, "share_of_exact_exchange": 0.235, "orbitals_of_the_edges_r2scan": {"valence": {"O 2p": 0.995}, "conduction": {"O 2s": 0.259, "O 2p": 0.055, "Sn 5s": 0.634, "Ba 5s": 0.008, "Ba 6s": 0.045}}, "gap_eV": {"r²SCAN": 2.093, "HSE06": 3.049, "dielectric-dependent hybrid": 3.625, "that hybrid with spin–orbit coupling": 3.632}, "structure_before_relaxing_A": {"symbols": ["O", "O", "O", "O", "O", "O", "O", "O", "O", "O", "O", "O", "Sn", "Sn", "Sn", "Sn", "Ba", "Ba", "Ba", "Ba"], "cell": [[5.683, 0.0, 0.0], [0.0, 5.683, 0.0], [0.0, 0.0, 8.399927]], "positions": [[1.278675, 1.562825, -0.209994], [4.120175, 1.278675, 0.209994], [1.562825, 4.404325, -0.209994], [4.404325, 4.120175, 0.209994], [0.284156, 0.0, 2.099982], [2.557344, 2.8415, 2.099982], [1.562825, 1.278675, 4.409958], [4.404325, 1.562825, 3.98997], [1.278675, 4.120175, 4.409958], [4.120175, 4.404325, 3.98997], [-0.284156, 0.0, 6.299945], [3.125656, 2.8415, 6.299945], [0.0, 0.0, 0.0], [2.8415, 2.8415, 0.0], [0.0, 0.0, 4.199964], [2.8415, 2.8415, 4.199964], [2.8415, 0.0, 2.099982], [0.0, 2.8415, 2.099982], [2.8415, 0.0, 6.299945], [0.0, 2.8415, 6.299945]]}, "structure_after_relaxing_A": {"symbols": ["O", "O", "O", "O", "O", "O", "O", "O", "O", "O", "O", "O", "Sn", "Sn", "Sn", "Sn", "Ba", "Ba", "Ba", "Ba"], "cell": [[5.683, 0.0, 0.0], [0.0, 5.683, 0.0], [0.0, -0.00079, 8.434666]], "positions": [[1.314702, 1.526013, 8.433425], [4.156202, 1.314697, 0.001241], [1.526798, 4.367513, 8.433425], [4.368298, 4.156197, 0.001241], [0.001908, -0.000198, 2.108667], [2.839592, 2.841302, 2.108667], [1.526798, 1.314302, 4.218574], [4.368298, 1.526408, 4.216092], [1.314702, 4.155802, 4.218574], [4.156202, 4.367908, 4.216092], [5.681092, -0.000593, 6.326], [2.843408, 2.840907, 6.326], [-0.0, 0.0, -0.0], [2.8415, 2.8415, -0.0], [-0.0, -0.000395, 4.217333], [2.8415, 2.841105, 4.217333], [2.841884, -0.000198, 2.108667], [-0.000384, 2.841302, 2.108667], [2.841116, -0.000593, 6.326], [0.000384, 2.840907, 6.326]]}}, {"material": "La₀.₅Bi₀.₅Al₀.₂₅Sc₀.₇₅O₃", "is_an_ordered_model_of_an_alloy": true, "strains_along_the_cell_vectors_in_the_plane_percent": [1.03, 1.03], "principal_strains_in_the_plane_percent": [1.03, 1.03], "strain_along_the_growth_percent": 0.59, "mean_bonds_A": {"Al–O": 1.946, "Sc–O": 2.103}, "mean_B_O_B_angles_degrees": {"in the plane": 154.3, "across the plane": 151.9}, "electronic_permittivity_r2scan": 5.09, "share_of_exact_exchange": 0.196, "orbitals_of_the_edges_r2scan": {"valence": {"O 2p": 0.806, "Bi 6s": 0.148, "Bi 6p": 0.033}, "conduction": {"O 2s": 0.083, "O 2p": 0.08, "Sc 4s": 0.017, "Sc 3d": 0.207, "La 6s": 0.042, "La 5d": 0.052, "La 4f": 0.013, "Bi 6s": 0.015, "Bi 6p": 0.483}}, "gap_eV": {"r²SCAN": 3.627, "HSE06": 4.338, "dielectric-dependent hybrid": 4.634, "that hybrid with spin–orbit coupling": 4.149}, "structure_before_relaxing_A": {"symbols": ["O", "O", "O", "O", "O", "O", "O", "O", "O", "O", "O", "O", "Al", "Sc", "Sc", "Sc", "La", "Bi", "La", "Bi"], "cell": [[5.683, 0.0, 0.0], [0.0, 5.683, 0.0], [0.0, 0.0, 7.906187]], "positions": [[1.278675, 1.562825, -0.197653], [4.120175, 1.278675, 0.197653], [1.562825, 4.404325, -0.197653], [4.404325, 4.120175, 0.197653], [0.284152, 0.0, 1.976547], [2.557348, 2.8415, 1.976547], [1.562825, 1.278675, 4.150747], [4.404325, 1.562825, 3.75544], [1.278675, 4.120175, 4.150747], [4.120175, 4.404325, 3.75544], [-0.284152, 0.0, 5.929641], [3.125652, 2.8415, 5.929641], [0.0, 0.0, 0.0], [2.8415, 2.8415, 0.0], [0.0, 0.0, 3.953094], [2.8415, 2.8415, 3.953094], [2.8415, 0.0, 1.976547], [0.0, 2.8415, 1.976547], [2.8415, 0.0, 5.929641], [0.0, 2.8415, 5.929641]]}, "structure_after_relaxing_A": {"symbols": ["O", "O", "O", "O", "O", "O", "O", "O", "O", "O", "O", "O", "Al", "Sc", "Sc", "Sc", "La", "Bi", "La", "Bi"], "cell": [[5.683, 0.0, 0.0], [0.0, 5.683, 0.0], [0.043507, -0.157179, 8.002035]], "positions": [[1.49154, 1.120397, 7.661865], [4.390412, 1.40046, 0.313637], [1.336095, 4.125361, 7.688398], [4.234967, 4.405423, 0.340169], [0.44811, 0.187866, 1.885447], [2.36612, 2.653024, 1.995307], [1.796746, 0.9749, 4.278233], [4.558546, 1.61136, 3.576409], [1.167961, 3.91446, 4.425626], [3.929761, 4.550921, 3.723802], [5.278397, -0.345045, 6.116588], [3.360387, 2.872797, 6.006727], [-0.0, -0.0, -0.0], [2.8415, 2.8415, -0.0], [0.021754, -0.07859, 4.001017], [2.863254, 2.76291, 4.001017], [2.914506, 0.047769, 1.971843], [0.026419, 2.454666, 1.874265], [2.812001, -0.204948, 6.030192], [0.017088, 3.071155, 6.12777]]}}], "superlattice": {"thicknesses_A": {"BaSnO₃": 23.2, "La₀.₅Bi₀.₅Al₀.₂₅Sc₀.₇₅O₃": 26.0}, "atoms_held": [1, 3, 6, 8, 11, 14, 17, 20, 23, 26, 29, 31, 34, 36, 39, 42, 45, 48, 51, 53, 56, 59, 63, 66, 70, 73, 76, 79, 82, 85, 89, 92, 95, 98, 102, 105, 108, 111, 115, 118], "structure_before_relaxing_A": {"symbols": ["O", "O", "O", "O", "O", "O", "O", "O", "O", "O", "O", "O", "O", "O", "O", "O", "O", "O", "O", "O", "O", "O", "O", "O", "O", "O", "O", "O", "O", "O", "O", "O", "O", "Sn", "Sn", "Sn", "Sn", "Sn", "Sn", "Sn", "Sn", "Sn", "Sn", "Sn", "Ba", "Ba", "Ba", "Ba", "Ba", "Ba", "Ba", "Ba", "Ba", "Ba", "Ba", "O", "O", "O", "O", "O", "O", "O", "O", "O", "O", "O", "O", "O", "O", "O", "O", "O", "O", "O", "O", "O", "O", "O", "O", "O", "O", "O", "O", "O", "O", "O", "O", "O", "O", "O", "O", "O", "O", "O", "Al", "Al", "Al", "Sc", "Sc", "Sc", "Sc", "Sc", "Sc", "Sc", "Sc", "Sc", "Sc", "La", "La", "La", "Bi", "Bi", "Bi", "La", "La", "La", "La", "Bi", "Bi", "Bi"], "cell": [[5.683, 0.0, 0.0], [0.0, 5.683, 0.0], [0.141398, -0.513004, 49.201945]], "positions": [[1.4561, 1.013799, 49.200704], [1.314702, 1.526013, 8.433425], [1.314702, 1.525223, 16.868091], [4.156202, 1.313907, 8.435907], [4.156202, 1.313117, 16.870573], [1.668196, 3.855299, 49.200704], [1.526798, 4.367513, 8.433425], [1.526798, 4.366723, 16.868091], [4.368298, 4.155407, 8.435907], [4.368298, 4.154617, 16.870573], [5.684908, -0.000198, 2.108667], [5.684908, -0.000988, 10.543333], [5.684908, -0.001778, 18.977999], [2.839592, 2.841302, 2.108667], [2.839592, 2.840512, 10.543333], [2.839592, 2.839722, 18.977999], [1.526798, 1.314302, 4.218574], [1.526798, 1.313512, 12.65324], [1.526798, 1.312722, 21.087906], [4.368298, 1.526408, 4.216092], [4.368298, 1.525618, 12.650758], [4.368298, 1.524828, 21.085424], [1.314702, 4.155802, 4.218574], [1.314702, 4.155012, 12.65324], [1.314702, 4.154222, 21.087906], [4.156202, 4.367908, 4.216092], [4.156202, 4.367118, 12.650758], [4.156202, 4.366328, 21.085424], [5.681092, -0.000593, 6.326], [5.681092, -0.001383, 14.760666], [2.843408, 2.840907, 6.326], [2.843408, 2.840117, 14.760666], [2.843408, 2.839327, 23.195332], [-0.0, 0.0, -0.0], [5.683, -0.00079, 8.434666], [5.683, -0.00158, 16.869332], [2.8415, 2.84071, 8.434666], [2.8415, 2.83992, 16.869332], [5.683, -0.000395, 4.217333], [5.683, -0.001185, 12.651999], [5.683, -0.001975, 21.086665], [2.8415, 2.841105, 4.217333], [2.8415, 2.840315, 12.651999], [2.8415, 2.839525, 21.086665], [2.841884, -0.000198, 2.108667], [2.841884, -0.000988, 10.543333], [2.841884, -0.001778, 18.977999], [5.682616, 2.841302, 2.108667], [5.682616, 2.840512, 10.543333], [5.682616, 2.839722, 18.977999], [2.841116, -0.000593, 6.326], [2.841116, -0.001383, 14.760666], [5.683384, 2.840907, 6.326], [5.683384, 2.840117, 14.760666], [5.683384, 2.839327, 23.195332], [1.45891, 1.236109, 24.85567], [1.502417, 1.07893, 32.857705], [1.545924, 0.921751, 40.85974], [4.401289, 1.358993, 25.509477], [4.444796, 1.201814, 33.511512], [4.488303, 1.044635, 41.513547], [4.390412, 1.40046, 0.313637], [1.303465, 4.241073, 24.882203], [1.346972, 4.083894, 32.884238], [1.390479, 3.926715, 40.886273], [4.245844, 4.363956, 25.536009], [4.289351, 4.206777, 33.538044], [4.332858, 4.049598, 41.540079], [4.234967, 4.405423, 0.340169], [0.458987, 0.146399, 27.081287], [0.502494, -0.01078, 35.083322], [0.546001, -0.167959, 43.085357], [2.376997, 2.611557, 27.191147], [2.420504, 2.454378, 35.193182], [2.464011, 2.297199, 43.195217], [1.807623, 0.933433, 29.474073], [1.85113, 0.776254, 37.476108], [1.894637, 0.619075, 45.478143], [4.569423, 1.569893, 28.772249], [4.61293, 1.412714, 36.774284], [4.656437, 1.255535, 44.776319], [1.178838, 3.872993, 29.621466], [1.222345, 3.715814, 37.623501], [1.265852, 3.558635, 45.625536], [3.940638, 4.509454, 28.919642], [3.984145, 4.352275, 36.921677], [4.027652, 4.195096, 44.923712], [5.245767, -0.229333, 23.310393], [5.289274, 5.296488, 31.312428], [5.332781, 5.139309, 39.314463], [5.376288, 4.98213, 47.316498], [3.371264, 2.83133, 31.202567], [3.414771, 2.674151, 39.204602], [3.458278, 2.516972, 47.206637], [5.693877, -0.041467, 25.19584], [5.737384, -0.198646, 33.197875], [5.780891, -0.355825, 41.19991], [2.852377, 2.800033, 25.19584], [2.895884, 2.642854, 33.197875], [2.939391, 2.485675, 41.19991], [2.8415, 2.8415, 0.0], [5.715631, -0.120057, 29.196857], [5.759138, -0.277236, 37.198892], [5.802645, -0.434415, 45.200927], [2.874131, 2.721443, 29.196857], [2.917638, 2.564264, 37.198892], [2.961145, 2.407085, 45.200927], [2.925383, 0.006302, 27.167683], [2.96889, -0.150877, 35.169718], [3.012397, -0.308056, 43.171753], [5.720296, 2.413199, 27.070105], [5.763803, 2.25602, 35.07214], [0.12431, 2.098841, 43.074175], [2.779371, -0.089236, 23.223997], [2.822878, -0.246415, 31.226032], [2.866385, -0.403594, 39.228067], [2.909892, 5.122227, 47.230102], [5.710965, 3.029688, 31.32361], [5.754472, 2.872509, 39.325645], [5.797979, 2.71533, 47.32768]]}, "structure_after_relaxing_A": {"symbols": ["O", "O", "O", "O", "O", "O", "O", "O", "O", "O", "O", "O", "O", "O", "O", "O", "O", "O", "O", "O", "O", "O", "O", "O", "O", "O", "O", "O", "O", "O", "O", "O", "O", "Sn", "Sn", "Sn", "Sn", "Sn", "Sn", "Sn", "Sn", "Sn", "Sn", "Sn", "Ba", "Ba", "Ba", "Ba", "Ba", "Ba", "Ba", "Ba", "Ba", "Ba", "Ba", "O", "O", "O", "O", "O", "O", "O", "O", "O", "O", "O", "O", "O", "O", "O", "O", "O", "O", "O", "O", "O", "O", "O", "O", "O", "O", "O", "O", "O", "O", "O", "O", "O", "O", "O", "O", "O", "O", "O", "Al", "Al", "Al", "Sc", "Sc", "Sc", "Sc", "Sc", "Sc", "Sc", "Sc", "Sc", "Sc", "La", "La", "La", "Bi", "Bi", "Bi", "La", "La", "La", "La", "Bi", "Bi", "Bi"], "cell": [[5.683, 0.0, 0.0], [0.0, 5.683, 0.0], [0.141398, -0.513004, 49.201945]], "positions": [[1.783601, 0.634076, 48.973403], [1.314702, 1.526013, 8.433425], [1.305081, 1.538366, 16.844816], [4.156202, 1.313907, 8.435907], [4.155706, 1.313472, 16.89267], [1.320442, 3.554205, 48.908401], [1.526798, 4.367513, 8.433425], [1.53562, 4.374018, 16.857432], [4.368298, 4.155407, 8.435907], [4.368622, 4.155818, 16.912824], [5.80776, 0.025641, 2.1367], [5.684908, -0.000988, 10.543333], [5.760331, 0.012004, 18.998992], [2.718362, 2.830916, 2.158619], [2.839592, 2.840512, 10.543333], [2.772445, 2.807131, 18.995125], [1.384429, 1.461524, 4.316428], [1.526798, 1.313512, 12.65324], [1.664122, 1.166761, 21.342305], [4.242345, 1.414714, 4.190963], [4.368298, 1.525618, 12.650758], [4.468182, 1.595404, 21.006964], [1.440863, 4.308364, 4.29009], [1.314702, 4.155012, 12.65324], [1.267222, 4.088307, 21.178924], [4.28381, 4.257932, 4.183681], [4.156202, 4.367118, 12.650758], [4.056232, 4.468584, 21.031926], [5.648496, 0.002292, 6.344817], [5.681092, -0.001383, 14.760666], [2.870289, 2.853068, 6.335276], [2.843408, 2.840117, 14.760666], [3.016705, 2.947368, 23.124424], [-0.029675, 0.031049, 0.054208], [5.683, -0.00079, 8.434666], [5.690591, 0.002947, 16.880112], [2.8415, 2.84071, 8.434666], [2.836905, 2.838738, 16.870618], [5.687664, 0.017336, 4.250897], [5.683, -0.001185, 12.651999], [5.680435, -0.012559, 21.133396], [2.825671, 2.85591, 4.230687], [2.8415, 2.840315, 12.651999], [2.864217, 2.820601, 21.093865], [2.85015, 0.031984, 2.18065], [2.841884, -0.000988, 10.543333], [2.848832, 0.001708, 18.989667], [5.650453, 2.880846, 2.151543], [5.682616, 2.840512, 10.543333], [5.679156, 2.858802, 18.96945], [2.837889, 0.009437, 6.334198], [2.841116, -0.001383, 14.760666], [5.680549, 2.851038, 6.33241], [5.683384, 2.840117, 14.760666], [5.727213, 2.782217, 23.252867], [1.552952, 1.205016, 24.877999], [1.502417, 1.07893, 32.857705], [1.540078, 0.919967, 40.833989], [4.465986, 1.409374, 25.434621], [4.444796, 1.201814, 33.511512], [4.480772, 1.033401, 41.501964], [4.481706, 1.634992, 0.04949], [1.425927, 4.310417, 25.036522], [1.346972, 4.083894, 32.884238], [1.398253, 3.927543, 40.890619], [4.249136, 4.4436, 25.35405], [4.289351, 4.206777, 33.538044], [4.337057, 4.033271, 41.52953], [4.05572, 4.482772, 0.211282], [0.423961, 0.174156, 27.079911], [0.502494, -0.01078, 35.083322], [0.539646, -0.174648, 43.052929], [2.415491, 2.553955, 27.180949], [2.420504, 2.454378, 35.193182], [2.457224, 2.234391, 43.169068], [1.805156, 0.933675, 29.465754], [1.85113, 0.776254, 37.476108], [1.902487, 0.565523, 45.467874], [4.59981, 1.596547, 28.807803], [4.61293, 1.412714, 36.774284], [4.671376, 1.24063, 44.789734], [1.174904, 3.866826, 29.604908], [1.222345, 3.715814, 37.623501], [1.226339, 3.481964, 45.499741], [3.925777, 4.520371, 28.878761], [3.984145, 4.352275, 36.921677], [4.017718, 4.155134, 44.869873], [5.393695, -0.045793, 23.208834], [5.286354, 5.291305, 31.305346], [5.332781, 5.139309, 39.314463], [5.40851, 4.91027, 47.190838], [3.370809, 2.842197, 31.198303], [3.414771, 2.674151, 39.204602], [3.415017, 2.55872, 47.177346], [5.768642, -0.07745, 25.155652], [5.737384, -0.198646, 33.197875], [5.779844, -0.353305, 41.1835], [2.852938, 2.832046, 25.190714], [2.895884, 2.642854, 33.197875], [2.937458, 2.471994, 41.183338], [2.86069, 2.825214, 0.066627], [5.705483, -0.123652, 29.193687], [5.759138, -0.277236, 37.198892], [5.816315, -0.488162, 45.118143], [2.884329, 2.718182, 29.19042], [2.917638, 2.564264, 37.198892], [2.932324, 2.367797, 45.164864], [2.908042, 0.005307, 27.096891], [2.96889, -0.150877, 35.169718], [3.005842, -0.330987, 43.134142], [5.744544, 2.391813, 27.086154], [5.763803, 2.25602, 35.07214], [0.118886, 2.105875, 43.074797], [2.887668, -0.134773, 23.309008], [2.81487, -0.247557, 31.212002], [2.866385, -0.403594, 39.228067], [2.932011, 5.039943, 47.196653], [5.711069, 3.022774, 31.312631], [5.754472, 2.872509, 39.325645], [5.705882, 2.594882, 47.224362]]}}, "run_times": ["r²SCAN relaxation of a strained layer in the DFT code, 4 runs (20 atoms): 24 to 118 s each on 16 vCPUs (AMD EPYC, Intel Xeon).", "r²SCAN bands and permittivity of a strained layer in the DFT code, 2 runs (20 atoms): 74 to 179 s each on 16 vCPUs (AMD EPYC, Intel Xeon).", "r²SCAN, HSE06, dielectric-dependent hybrid and spin–orbit levels of a strained layer in the DFT code, 2 runs (20 atoms): 117 to 249 s each on 16 vCPUs (AMD EPYC, Intel Xeon).", "r²SCAN relaxation of the superlattice (120 atoms): 360 s on 16 vCPUs (Intel Xeon)."]}